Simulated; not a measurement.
{"formula": "ScZrFeCo", "space_group": "F-43m", "property": "optical response and colour of a metal", "method": {"name": "r²SCAN", "program": "dft", "known_error": "In our tests on 21 metals, its reflectance near 633 nm missed the measured one by 4 percentage points in the median, but by 19 to 28 in copper, TiN and AuAl₂, and in an earlier test by 38 in VN."}, "notes": ["The spectrum is that of independent particles, without local fields or spin–orbit coupling. The free electrons' damping isn't calculated, but taken as 0.1 eV. The transitions between bands are smeared by 0.1 eV, and their lifetimes, which would smooth peaks and dips, are left out.", "A reflectance is a flat surface's at normal incidence, and the colour is that of its mirror reflection in daylight. They and ε are means over polarisations. The film is free-standing and has that mean ε, and the sunlight is AM1.5G. The sphere is far smaller than the wavelength, and a value for a range is a mean over photon energy. The dip is the lowest clear local minimum from 390 to 750 nm, and its place is only rough.", "These are the figures of the magnetic order that is given, and can change much with that order. The plasma energy and colour can be far off if the moments are false. Its magnetic order, with its orbitals, has less symmetry than the structure, and so adds to any difference between polarisations. Domains, or warmth, would average that part out.", "The lowest plasmon is taken as the first energy at which ε₁ rises through zero with an ε₂ under 2, or under 5 if that zero is sharp. The strongest peak of energy loss can lie far higher. Over 8 eV ε₁ often grazes zero, so the plasmon can be many eV wide, and another zero could have counted. Its energy hasn't been tested against measurement.", "The remaining notes are on the crystal's structure and ground state.", "r²SCAN puts the magnetic metals Cr, Fe and Co too low in energy beside many of their compounds, so one that has been made can seem unstable, most of all where that element is among its competing phases.", "r²SCAN can give a metal moments that are too large, or that the real one lacks, and can choose the wrong order."], "caution": "The crystal's structure or ground state is in some doubt; see the notes after the results.", "structure": {"cell": {"a": 6.327}, "sites": [["Sc", "4a", 0, 0, 0], ["Zr", "4b", 0.5, 0.5, 0.5], ["Fe", "4c", 0.25, 0.25, 0.25], ["Co", "4d", 0.75, 0.75, 0.75]], "relaxed_in": "r²SCAN", "starting_structure": "a calculated one from the Alexandria database"}, "values": {"unscreened_plasma_energy_of_free_electrons_eV": 3.41, "polarisation_of_plasmon_and_onset": "in the direction in which the crystal conducts best", "lowest_plasmon_eV": 14.27, "interband_onset_eV": null, "reflectance_percent": {"450 nm": 50, "550 nm": 50, "633 nm": 56, "650 nm": 56}, "permittivity_at_633_nm": {"ε1": 0.23, "ε2": 23}, "dip_in_reflectance": {"wavelength_nm": 510, "reflectance_percent": 47}, "interband_ε2": {"0.5 eV": 23, "0.75 eV": 27, "1 eV": 38, "1.25 eV": 37, "1.5 eV": 31, "2 eV": 22, "3 eV": 19, "5 eV": 12}, "colour_CIELAB": {"L*": 76, "a*": 5, "b*": 1, "C*": 5}, "sunlight_absorbed_by_an_opaque_piece_percent": 44, "daylight_through_a_10_nm_film_percent": 24, "width_of_hyperbolic_range_eV": null, "absorption_of_a_small_sphere_in_water_um2_per_um3": {"400 to 700 nm": 12, "700 to 1350 nm": 3.9}, "mean_interband_ε2_from_800_to_2500_nm": 32}, "ground_state": {"method": "r²SCAN", "program": "dft", "energy_above_hull_meV_per_atom": 99, "magnetic_order": "antiferromagnetic"}, "notes_on_the_results": {"notes": ["The free electrons' plasma energy is 3.41 eV (3.6 along a, 3.6 along b and 3.1 along c). The plasmon is given for light polarised in the direction in which the crystal conducts best. That polarisation's ε₁ first rises through zero at 0.56 eV, but with an ε₂ of 30 that is too damped to count as a plasmon. The lowest zero that is sharp, or has little loss, is the plasmon at 14.27 eV.", "Up to 8 eV, the mean ε₂ of the transitions between bands has a local peak of 38 at 1.1 eV. For light polarised in the direction in which the crystal conducts best, the ε₂ of the transitions between bands is already over 1 at 0.3 eV, the lowest energy that is looked at, so no onset is given. A clear window, in which it stays under 1 just above the plasmon, is looked for only where the plasmon lies under 5 eV.", "At 633 nm, by axis, ε is −0.59 + 23i along a, −0.59 + 23i along b and 1.9 + 23i along c.", "The absorption of a small sphere of it in water has no strong, clear peak between 0.5 and 5 eV, but rises to 45 μm² per μm³ by 5 eV. The sphere's plasmon needs ε₁ near −3.5 and a small ε₂.", "From 1.90 eV to 2.09 eV, ε₁ is negative for one polarisation and positive for another, and that is the widest of several such stretches. But to count as hyperbolic it has to be larger in size than ε₂ in both, and no such range is 0.05 eV wide. Within that stretch it comes nearest at 2.00 eV, where ε is −0.70 + 22i along a and 2.1 + 22i along c.", "The order of its spins splits polarisations that the structure makes alike, so its contrast between polarisations and any hyperbolic range may owe something to that order, and aren't given as values.", "The remaining notes are on the crystal's structure and ground state.", "In its magnetic order, a distortion strains the crystal by up to 1.3%, which is averaged out in the structure that is given."]}, "run_times": {"this_property": ["r²SCAN single point with independent-particle optics (8 atoms, 720 k-points, 180-point k-mesh for the optics, 137 bands, k·p interpolation between the k-points, spin-polarised): 5.6 min on 4 vCPUs (Intel Xeon)."]}}